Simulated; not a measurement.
{"material": "amorphous Al₅₇Si₂₀B₁₆Sr₇ oxide", "nominal_atomic_percent": {"Al": 22.22, "B": 6.24, "O": 61.01, "Si": 7.8, "Sr": 2.73}, "how_its_cells_were_made": "The learned potential PET-MAD-S 1.6 cooled 6 melts of about 100 atoms (starting temperature 3700 to 4500 K) at 100 to 120 K/ps, with its pressure corrected to DFT's, to 45% of their starting temperature, and then to 300 K in a few ps. VASP, in r²SCAN+rVV10 without spin, then relaxed each glass's atoms and volume at 0 K. Springs kept the hot anions from pairing. So fast a quench leaves more disorder than a real glass has, and the composition may really crystallise or unmix.", "caution": "Some of these results are doubtful; see the notes after them.", "cells": 6, "density": {"method": "The volume that VASP's r²SCAN+rVV10 gave after the learned potential's quench.", "known_error": "It was 4% from the measured density (root mean square) in 45 oxide glasses and dense films.", "g_per_cm3": 2.89}, "thermal_conductivity": {"method": "Calculated by the harmonic theory of Allen and Feldman, in r²SCAN+rVV10 without spin, by our plane-wave PAW DFT code. That relaxed each cell's atoms again at its volume, to 0.003 eV/Å, and found its force constants by perturbation theory, at 500 eV and Γ. They were interpolated to 4×4×4 wavevectors, with the long-ranged forces of the Born charges. A mode's diffusivity sums its couplings to the others by the heat flux, and we gave that sum's delta function a Gaussian's standard deviation of 1.5 to 1.6 meV, which is four spacings of the lower half of the modes. The modes have Bose–Einstein statistics, and the structure is frozen at every temperature. Anharmonicity, the long free paths of sound waves, any electrons' heat and a film's interfaces are left out.", "known_error": "It usually reads low, and it failed its check on films. For about 55 bulk oxide glasses at room temperature, it gave a median 0.8 of the measured value, and 0.65 to 1.1 for eight in ten. About a quarter of those were measured as diffusivities, which we multiplied by our own heat capacities. For 19 oxide and nitride films the median was 0.8 too, but that range was 0.5 to 1.6, and it predicted the changes between one laboratory's films no better than assuming none. In–Zn and In–Ga–Zn oxides read 0.45 to 0.75, and no oxide of Hf or Zr could be checked. Other temperatures are nearly unchecked, and the cold values can be much lower still, as Si₃N₄'s was at 100 K.", "numerical_tests": "In tests on three to fourteen oxide cells each, other k-points, a higher cutoff or HSE06 moved the value at 300 K by under 2%. Twice the atoms moved Al₂O₃'s by 2%, and SiO₂'s by −1 ± 8%. VASP's force constants, with our own sum, agreed within 3% in two cells.", "cautions": ["Some of these results are doubtful; see the notes after them."], "at_300_k_w_per_m_k": 0.985, "its_standard_error_over_the_cells": 0.03, "by_cell_at_300_k_w_per_m_k": {"1": 0.931, "2": 0.986, "3": 1.06, "4": 1.06, "5": 0.906, "6": 0.962}, "thermal_diffusivity_at_300_k_mm2_per_s": 0.463, "by_temperature_w_per_m_k": {"100 K": 0.439, "150 K": 0.644, "200 K": 0.794, "250 K": 0.904, "300 K": 0.985, "400 K": 1.09, "500 K": 1.15, "600 K": 1.19}, "notes_on_the_results": {"cautions": ["In cell 1, some interpolated modes away from Γ are imaginary, and are left out."]}}, "minimum_thermal_conductivity": {"method": "Cahill and Pohl's formula, for comparison, with the speeds of sound from Voigt's averages of VASP's r²SCAN+rVV10 elastic constants. For those a learned potential proposed how the ions follow a strain.", "known_error": "For about 75 oxides and nitrides, the value at 300 K was a median 1.0 times the measured one, and 0.7 to 1.6 for eight in ten. Such cells' Young's moduli average about a fifth under the measured ones, so the speeds are probably a tenth low.", "longitudinal_and_transverse_speeds_km_per_s": [6.28, 3.56], "at_300_k_w_per_m_k": 1.2, "at_high_temperature_w_per_m_k": 1.4}, "thermodynamics": {"method": "Our harmonic sums over the same r²SCAN+rVV10 modes of our DFT code, at constant volume.", "known_error": "They weren't checked against measurements. They leave out anharmonicity, expansion, the glass transition and the configurational entropy.", "heat_capacity_j_per_g_k": {"100 K": 0.25, "150 K": 0.402, "200 K": 0.535, "250 K": 0.645, "300 K": 0.736, "400 K": 0.868, "500 K": 0.954, "600 K": 1.01}, "vibrational_entropy_at_300_k_j_per_k_and_mole_of_atoms": 14.2, "zero_point_energy_mev_per_atom": 98.1}, "vibrations": {"method": "Our sums over the same harmonic r²SCAN+rVV10 modes and Allen–Feldman diffusivities of our DFT code, with the cells pooled. A participation ratio is 1 where all atoms share a mode's energy equally.", "known_error": "They weren't checked against measurements. In four cells of various glasses, VASP's wavenumbers agreed within about 5 cm⁻¹ (root mean square). So small a cell describes the lowest band poorly, and overstates a localised mode's participation ratio.", "columns": ["per cent of the modes", "their mean diffusivity in mm²/s", "per cent of the conductivity at 300 K", "their mean participation ratio at Γ", "per cent of the infrared intensity at Γ, by the Born charges of every cell"], "by_wavenumber_per_cm": {"0 to 100": [4.9, 0.78, 13.2, 0.22, 0.5], "100 to 200": [12.4, 0.613, 25.4, 0.42, 1.5], "200 to 300": [13.0, 0.531, 21.4, 0.46, 3.1], "300 to 400": [12.5, 0.478, 16.6, 0.45, 6.1], "400 to 500": [10.4, 0.378, 9.5, 0.44, 7.2], "500 to 600": [8.9, 0.307, 5.6, 0.37, 8.7], "600 to 700": [9.0, 0.268, 4.0, 0.32, 12.1], "700 to 800": [8.7, 0.224, 2.6, 0.27, 12.3], "800 to 900": [5.3, 0.175, 1.0, 0.16, 11.5], "900 to 1000": [4.6, 0.119, 0.4, 0.1, 8.1], "1000 to 1100": [4.3, 0.11, 0.3, 0.08, 7.4], "1100 to 1200": [2.4, 0.118, 0.1, 0.06, 6.2], "1200 to 1300": [1.1, 0.063, 0.0, 0.03, 4.1], "1300 to 1400": [0.9, 0.081, 0.0, 0.03, 4.1], "1400 to 1500": [1.0, 0.075, 0.0, 0.03, 5.2], "1500 to 1600": [0.4, 0.05, 0.0, 0.02, 1.7], "1900 to 2000": [0.1, 0.02, 0.0, 0.02, 0.3]}}, "dielectric_response": {"method": "Perturbation theory in r²SCAN+rVV10 by our DFT code, on a shifted 2×2×2 mesh, with the ions' part from the harmonic modes at Γ. One soft mode can dominate that part in a cell, so these are medians over every cell.", "known_error": "These weren't themselves checked against measurements. In 356 oxide cells both constants were a median 2% above those of a method in VASP, whose static constant erred by about 25% against measured oxides. That one was 1.6 to 1.8 times too high for five of nine films with much La or Zr, and only 0.4 to 0.6 of the four highest measured constants, those of Nb₂O₅, SrTa₂O₆, LaLuO₃ and a bismuth borate.", "electronic_dielectric_constant": 2.58, "static_dielectric_constant": 7.17, "mean_born_charges_e": {"Al": 2.73, "B": 2.12, "O": -1.72, "Si": 3.13, "Sr": 2.48}}, "notes_on_the_results": {"caution": ["In these cells, as last relaxed in r²SCAN+rVV10 by our DFT code, boron has only two neighbours within 2 Å at 1 of 37 sites. The learned potential's fast quench often leaves such atoms, which a real glass needn't have. In r²SCAN+rVV10, cells with them typically have a harmonic mode at 1,800 to 2,100 cm⁻¹, which cells without them lack."]}, "run_times": ["r²SCAN+rVV10 relaxation, perturbation theory with a field and Allen–Feldman sums in our DFT code, 6 runs (97 to 103 atoms): 353 to 433 s each on 16 vCPUs (AMD EPYC, Intel Xeon)."]}